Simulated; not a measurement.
{"formula": "SrCu3S3", "space_group": "R-3", "property": "optical response and colour of a metal", "method": {"name": "r²SCAN", "program": "dft", "known_error": "In our tests on 21 metals, its reflectance near 633 nm missed the measured one by 4 percentage points in the median, but by 19 to 28 in copper, TiN and AuAl₂, and in an earlier test by 38 in VN."}, "notes": ["The spectrum is that of independent particles, without local fields or spin–orbit coupling. The free electrons' damping isn't calculated, but taken as 0.1 eV. The transitions between bands are smeared by 0.1 eV, and their lifetimes, which would smooth peaks and dips, are left out.", "A reflectance is a flat surface's at normal incidence, and the colour is that of its mirror reflection in daylight. They and ε are means over polarisations. The film is free-standing and has that mean ε, and the sunlight is AM1.5G. The sphere is far smaller than the wavelength, and a value for a range is a mean over photon energy.", "r²SCAN puts the filled d bands of Cu too high, so any transitions from them begin too low, in a true metal by some tenths of an eV.", "The lowest plasmon is taken as the first energy at which ε₁ rises through zero with an ε₂ under 2, or under 5 if that zero is sharp. The strongest peak of energy loss can lie far higher."], "values": {"unscreened_plasma_energy_of_free_electrons_eV": 2.27, "least_unscreened_plasma_energy_over_polarisations_eV": 1.27, "polarisation_of_plasmon_and_onset": "across c", "lowest_plasmon_eV": 1.47, "interband_onset_eV": null, "width_of_clear_window_above_plasmon_eV": 0.46, "reflectance_percent": {"450 nm": 19, "550 nm": 14, "633 nm": 14, "650 nm": 13}, "permittivity_at_633_nm": {"ε1": 4.6, "ε2": 0.99}, "interband_ε2": {"0.5 eV": 19, "0.75 eV": 6.7, "1 eV": 2.3, "1.25 eV": 0.26, "1.5 eV": 0.13, "2 eV": 1.0, "3 eV": 0.78, "5 eV": 4.6}, "colour_CIELAB": {"L*": 45, "a*": 1, "b*": -9, "C*": 10}, "sunlight_absorbed_by_an_opaque_piece_percent": 69, "daylight_through_a_10_nm_film_percent": 87, "width_of_hyperbolic_range_eV": 0.46, "absorption_of_a_small_sphere_in_water_um2_per_um3": {"400 to 700 nm": 2.8, "700 to 1350 nm": 16}, "mean_interband_ε2_from_800_to_2500_nm": 4.2}, "structure": {"cell": {"a": 6.661, "c": 20.923}, "sites": [["Sr", "6c", 0, 0, 0.1666], ["Cu", "18f", 0.0001, 0.3327, 0.9575], ["S", "18f", 0.0006, 0.3326, 0.4065]], "relaxed_in": "r²SCAN", "starting_structure": "a calculated one from the Alexandria database"}, "ground_state": {"method": "r²SCAN", "program": "dft", "energy_above_hull_meV_per_atom": 39, "magnetic_order": "none"}, "notes_on_the_results": {"notes": ["The free electrons' plasma energy is 2.27 eV (2.6 across c and 1.3 along c). The plasmon is given for light polarised across c, where the crystal conducts best. With the transitions between bands, the lowest plasmon lies at 1.47 eV, where that polarisation's ε₁ rises through zero and ε₂, with the free electrons' part, is 0.35. By axis, the lowest plasmons are: 1.47 eV across c and 0.89 eV along c.", "Up to 8 eV, the mean ε₂ of the transitions between bands has local peaks of 1.0 at 2.1 eV, 5.5 at 3.5 eV and 6.6 at 4.4 eV. For light polarised across c, the ε₂ of the transitions between bands is already over 1 at 0.3 eV, the lowest energy that is looked at, so no onset is given. But it falls under 1 higher up. Counting only energies below 5 eV, it stays there longest from 1.14 eV, and that stretch ends at 1.93 eV. It stays under 1 from the plasmon up to 1.93 eV, which is a clear window of 0.46 eV.", "At 633 nm, depending on the polarisation, it reflects 11% across c and 19% along c, a contrast of 8 points.", "Between 0.5 and 5 eV, a small sphere of it in water absorbs with its most prominent peak at 1.24 eV, where its cross-section for each volume is 133 μm² per μm³ and ε is −3.5 + 0.66i for the polarisation that absorbs most. The sphere's plasmon needs ε₁ near −3.5 and a small ε₂.", "From 0.98 eV to 1.44 eV the crystal is hyperbolic: ε₁ is negative for one polarisation and positive for another, and in both larger in size than ε₂. The loss matters least at 1.24 eV, where ε is −3.5 + 0.66i across c and 3.5 + 0.31i along c. Its lower end is set by the positive ε₁, and just beyond it ε is 1.1 + 1.1i along c. Its upper end is set by the negative ε₁, and just beyond it ε is −0.27 + 0.36i across c."]}, "run_times": {"this_property": ["r²SCAN single point with independent-particle optics (14 atoms, 245 k-points, 174 bands, k·p interpolation between the k-points): 41 s on 16 vCPUs (AMD EPYC)."]}}